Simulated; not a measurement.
{"formula": "Ti6NbMo2", "space_group": "P-3m1", "property": "plasma frequency and Fermi velocity", "method": {"name": "r²SCAN", "program": "The DFT code and BoltzTraP2 26.3.1", "known_error": "In our tests on 28 metals, its plasma frequencies missed the measured ones by 13% in the median and were mostly too high, most of all in the magnets Fe and FeSn, at 1.7 and 2.6 times the measured."}, "notes": ["BoltzTraP2 interpolated the bands from 3480 irreducible k-points. The sums over the Fermi surface are at 300 K, without spin–orbit coupling. The plasma frequency is Drude's, unscreened. All electrons are taken to have one mean free path λ, which isn't calculated. Correlations that make electrons heavier are left out.", "These are the figures of the magnetic order that is given, and can change much with that order."], "caution": "The crystal's structure or ground state is in some doubt; see the notes after the results.", "values": {"plasma_frequency_eV": 3.71, "rms_fermi_velocity_1e5_m_per_s": 3.01, "resistivity_times_mean_free_path_1e-16_ohm_m2": 11.7, "lowest_plasma_frequency_eV": 3.39, "highest_plasma_frequency_eV": 3.86, "resistivity_times_mean_free_path_along_best_axis_1e-16_ohm_m2": 10.8, "resistivity_times_mean_free_path_along_worst_axis_1e-16_ohm_m2": 14.4, "spin_polarisation_of_current_percent": 16}, "structure": {"cell": {"a": 4.737, "c": 7.746}, "sites": [["Ti", "2c", 0, 0, 0.331], ["Ti", "2d", "1/3", "2/3", 0.1295], ["Ti", "2d", "1/3", "2/3", 0.766], ["Nb", "1a", 0, 0, 0], ["Mo", "2d", "1/3", "2/3", 0.4456]], "relaxed_in": "r²SCAN", "starting_structure": "a calculated one from the Alexandria database"}, "ground_state": {"method": "r²SCAN", "program": "dft", "energy_above_hull_meV_per_atom": 69, "magnetic_order": "ferrimagnetic"}, "notes_on_the_results": {"notes": ["The plasma frequency is 3.86 eV in the ab plane and 3.39 along c, with a root mean square of 3.71.", "The resistivity times λ is 10.8 × 10⁻¹⁶ Ω m² in the ab plane and 14.4 along c, with a harmonic mean of 11.7.", "The mean plasma frequency is 2.82 eV for the majority spin and 2.40 eV for the minority spin, which add in squares. In these sums the two spins have 0.65 and 0.31 states per eV and atom, with root-mean-square velocities of 2.79 and 3.43 × 10⁵ m/s. With one relaxation time, the current's spin polarisation is 16%, in favour of the majority spin.", "The remaining notes are on the crystal's structure and ground state.", "DFT often gives a metal weak moments that the real one lacks, so this one's may not be real."]}, "run_times": {"this_property": ["r²SCAN single point with band energies, 14 runs (9 atoms, 756 k-points, spin-polarised): from 17 s (bands at 69 k-points) to 36 s (bands at 696 k-points) on 16 vCPUs (AMD EPYC), summing to 6.9 min.", "BoltzTraP2, band interpolation and Boltzmann transport, 4 runs (9 atoms): from 6 s (20 bands, 69 irreducible k-points) to 13 s (21 bands, 1,106 irreducible k-points) on 4 vCPUs (Intel Xeon), summing to 32 s.", "BoltzTraP2, band interpolation and Boltzmann transport (9 atoms, 21 bands, 3,480 irreducible k-points): 73 s on 32 vCPUs (AMD EPYC).", "Together these used 2.5 vCPU-hours."]}}